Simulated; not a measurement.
{"formula": "RhPtBi2", "space_group": "P-3m1", "property": "Bader charges", "method": {"name": "r²SCAN, with Bader's analysis of the density", "program": "our DFT code", "known_error": "In our tests on over 100 crystals, our DFT code's and VASP's mean charges of an element differed by 0.01 e in the median, and by about 0.3 e at most, in perchlorates, where our DFT code's match a calculation with all the electrons."}, "notes": ["A Bader charge is not an oxidation state: in a salt it's usually smaller, and in an alloy it also counts how the atoms share the space.", "Our own script averages the atoms' charges, and gives any maximum of the density on a bond between two like atoms of a non-metal or metalloid to those atoms.", "Electrons between the atoms, as in an electride, count as an atom's unless the density has a maximum there.", "The values leave out spin–orbit coupling."], "structure": {"cell": {"a": 4.253, "c": 5.618}, "sites": [["Rh", "1a", 0, 0, 0], ["Pt", "1b", 0, 0, 0.5], ["Bi", "2d", "1/3", "2/3", 0.2413]], "relaxed_in": "r²SCAN", "starting_structure": "a calculated one from the Open Quantum Materials Database"}, "values": {"mean_charges_e": {"Rh": -0.44, "Pt": -0.75, "Bi": 0.59}, "mean_basin_volumes_Å3": {"Rh": 19.0, "Pt": 22.5, "Bi": 23.3}}, "ground_state": {"method": "r²SCAN", "program": "our DFT code", "energy_above_hull_meV_per_atom": 6, "magnetic_order": "none"}, "run_times": {"this_property": ["Our DFT code, r²SCAN single point with Bader charges (4 atoms, 2,916 k-points): 20 s on 4 vCPUs (AMD EPYC)."]}}